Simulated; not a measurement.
{"fragment": "NH2", "formula": "H2N", "covered_by": "(Cp)*, 3 in the cell, or 1.9 a nm²", "abbreviations": {"Cp": "cyclopentadienyl, C5H5"}, "face": "Ru(0001)", "about": "Part of a network of reactions for the thermal atomic layer deposition of Ru on itself. The slab was cut from the crystal at rev-vdW-DF2's lattice (a = 2.711, c = 4.276 Å), and is 6.4 Å thick, with its lowest 50% of atoms held. In rev-vdW-DF2's tests of this slab with Cl, CO and an adatom, a finer k-mesh than the energies' moved an energy of adsorption by up to 0.01 eV (0.5%), a wider cell (where the site was the same) by 0.01 eV (0.6%), and more held layers by 0.07 eV (3.3%), where the percentages are of those energies' mean size.", "method": "Plane-wave PAW DFT in our DFT code. rev-vdW-DF2 made the structures and vibrations, from starts that learned potentials proposed, and r²SCAN+rVV10, optB88-vdW and RPBE are single points on those structures. optB88-vdW is close kin to rev-vdW-DF2, so their agreement shows little. RPBE has no dispersion, so it binds large fragments too weakly, to the slab and to each other. A star marks what is adsorbed. Energies are electronic, with no zero-point energy unless they say so. PET-MAD ran with D3 dispersion. The slab is Ru100, with its lowest 50 atoms held, in a cell of 1.59 nm² by 22.5 Å, with a dipole correction. Its k-mesh is 2×2 shifted for structures and 3×3 shifted for energies, which are extrapolated from a Gaussian smearing of 0.2 eV. Each energy had a search for lower electronic states. rev-vdW-DF2's also tested for a magnet, and the other methods have spin only where it found one. In a bond or a structure the slab's atoms are marked (s) and the layer's (l), and z is from the slab's highest atom under the layer alone. Atoms count as bonded within 1.22 times the sum of their covalent radii plus 0.1 Å, and hollows of different stacking aren't told apart. Wavenumbers are with the slab held still, so by the reduced mass the stretch of a bond to one of its atoms is too low, by up to about half where that atom is much the lighter. The layer is held still too, so the stretch of a heavy atom's bond to one of its light atoms can be several times too low. The layer's copies are spectators, and whatever the equation names is added to them. Every structure has that same count, which stay whole on the slab but are arranged anew, and its energy is taken against the layer alone, as its own search arranged it, which needn't be the lowest way. What is added can squeeze the spectators into the rest of a small cell, which can cost more than on a wide face at this coverage. Only a metal atom that is added, bare or in a complex, may bond to spectators, and not if one of its ligands is their like. Any other bond to one counts as another species, and so as another step. Whether such a layer would form, or last at a process's temperature, isn't tested here.", "the_layer_alone_in_rev-vdW-DF2": {"copies_by_their_bonds": {"C to 1 Ru (×5)": 3}}, "known_errors": ["Against 9 binding energies of H, O and small molecules on Ru, Rh and Ir, derived from measurements, the mean absolute error was 0.33 eV (29% of the mean size) in rev-vdW-DF2, 0.49 (43%) in r²SCAN+rVV10, 0.33 (29%) in optB88-vdW and 0.29 (25%) in RPBE. In rev-vdW-DF2, all of them were too strong. RPBE's error is mostly that of NH₃ and two alkanes, which it binds too weakly or not at all. In rev-vdW-DF2, 7 differences between them of over 0.2 eV (0.61 on average) were 25% off, and 100% had the right sign. So rev-vdW-DF2 missed our pass mark (0.2 eV and 25%, with differences under 50% off and 85% right in sign). Trends between faces are barely tested. No measured case had a halogen, a precursor or a large ligand, or was on Mo or a compound.", "That check is of clean faces. Among spectators only two values were checked, water's binding among O on Ru and CO's barrier to burning among O on Rh (with 0.44 of a layer, against the measured 0.5), and the mean absolute error was 0.18 eV (20% of the mean size) in rev-vdW-DF2, 0.33 (37%) in r²SCAN+rVV10, 0.18 (21%) in optB88-vdW and 0.27 (30%) in RPBE. These are too few for a pass.", "A lower arrangement may exist. A fragment that is no step's reactant has seldom had such a start.", "Of 161 random states and tops on covered faces, a search twice as long from another seed found one lower by over 0.1 eV for 29 (18%), by 1.12 eV at most, and only a higher one for 25. It found one for 1 of the 2 that had none.", "In 14 random cases with no spin in the narrower cells, VASP's r²SCAN+rVV10 gave the saddles' heights over their two ends within 0.008 eV of this program's on average (1.0% of their mean size), and 0.04 eV at worst."], "search": "The learned potential PET-MAD relaxed 73 starts, and then 32 changes to the lowest. Some were set aside, as it bonded to a spectator (5 starts); a spectator broke up (3 starts). Another learned potential relaxed the lowest again. DFT relaxed 4 of the proposed structures.", "reaction": "NH3(g) → NH2* + 0.5 H2(g)", "its_energy_eV": {"covered": {"rev-vdW-DF2": -0.63, "r²SCAN+rVV10": -0.71, "optB88-vdW": -0.62, "RPBE": 0.03, "range": "0.74 eV, 149% of their mean size (0.09 eV without RPBE)", "signs": "too near zero to tell"}, "clean": {"rev-vdW-DF2": -0.75, "r²SCAN+rVV10": -0.81, "optB88-vdW": -0.73, "RPBE": -0.18}}, "rise_from_the_clean_face_eV": {"rev-vdW-DF2": 0.12, "r²SCAN+rVV10": 0.1, "optB88-vdW": 0.11, "RPBE": 0.22, "range": "0.12 eV, 87% of their mean size (0.02 eV without RPBE)", "signs": "agree"}, "in_rev-vdW-DF2": {"bonded": "N to 2 Ru", "bonded_on_the_clean_face": "N to 2 Ru", "bonds_to_the_slab_Å": {"N1–Ru(s)": [2.12, 2.14]}, "own_bonds_Å": {"N1–H2": 1.03, "N1–H3": 1.03}, "bader_charge_e": -0.38, "bader_charges_e": {"N1": -1.06, "H2": 0.34, "H3": 0.33}, "work_function_eV": {"the_layer_alone": 3.97, "with_it": 3.82}, "wavenumbers_cm-1": "164 289 460 604 629 674 1475 3293 3386", "to_the_nearest_spectators_Å": ["H3–H(l) 2.22", "H2–H(l) 2.55", "N1–H(l) 3.27"], "structure_Å": "N1 0.00 0.00 1.62; H2 -0.02 0.83 2.23; H3 0.01 -0.84 2.22; Ru(s) -1.32 0.05 -0.06; Ru(s) 1.27 0.04 -0.08; H(l) -1.92 -1.86 2.58; H(l) 2.37 1.66 2.54; H(l) 2.98 -1.03 2.50"}, "notes": ["Some of the clean face's values are from a cell of another width."], "run_times": ["a search for a fragment's layers with the learned potential PET-MAD (180 atoms): 3,117 s on 16 vCPUs (AMD EPYC).", "anneals by molecular dynamics, and relaxations with a learned potential, and not DFT (130 atoms): 112 s on one shared H100.", "relaxations with a learned potential, and not DFT, 2 runs (130 to 133 atoms): 1 to 2 s each on one shared H100.", "rev-vdW-DF2 relaxation of a slab in our DFT code, 8 runs (130 to 133 atoms): 353 to 2,175 s each on 16 vCPUs (AMD EPYC, Intel Xeon).", "rev-vdW-DF2 single point on a slab in our DFT code, with a search for lower electronic states, 4 runs (130 to 133 atoms): 76 to 1,208 s each on 16 vCPUs (AMD EPYC).", "a search for a fragment's poses with the learned potential PET-MAD (103 atoms): 117 s on 16 vCPUs (Intel Xeon).", "a search for a fragment's poses among spectators with the learned potential PET-MAD (133 atoms): 490 s on 16 vCPUs (Intel Xeon).", "r²SCAN+rVV10 single point on a slab in our DFT code, with a search for lower electronic states, 2 runs (130 to 133 atoms): 433 to 458 s each on 16 vCPUs (AMD EPYC).", "optB88-vdW single point on a slab in our DFT code, with a search for lower electronic states, 2 runs (130 to 133 atoms): 132 to 161 s each on 16 vCPUs (AMD EPYC).", "RPBE single point on a slab in our DFT code, with a search for lower electronic states, 2 runs (130 to 133 atoms): 107 to 126 s each on 16 vCPUs (AMD EPYC).", "rev-vdW-DF2 force constants of an adsorbate by finite differences in our DFT code (133 atoms): 1,739 s on 16 vCPUs (Intel Xeon)."]}